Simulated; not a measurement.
{"formula": "VTeS2", "space_group": "P2/m", "property": "band gap", "method": {"name": "HSE06, without phonons or spin–orbit coupling", "program": "dft", "known_error": "In our tests HSE06 left no gap in two magnets that are measured to have one of about 1 eV or more."}, "notes": ["The calculation keeps the crystal's symmetry, so it could miss a gap that needs orbitals or charges to order, or atoms to pair.", "The remaining notes are on the crystal's structure and ground state.", "Without a U, r²SCAN+rVV10 can turn an insulating sulfide or selenide with moments into a metal, as r²SCAN did GaV₄S₈ in our tests, though most such metals had no gap in HSE06 either.", "r²SCAN+rVV10 can give a metal moments that are too large, or that the real one lacks, and can choose the wrong order."], "caution": "Some of these results are doubtful; see the notes after them.", "structure": {"cell": {"a": 5.606, "b": 3.176, "c": 10.17, "beta": 99.29}, "sites": [["V", "1a", 0, 0, 0], ["V", "1e", 0.5, 0.5, 0], ["Te", "2m", 0.2485, 0, 0.5514], ["S", "2m", 0.3732, 0, 0.144], ["S", "2n", 0.1248, 0.5, 0.856]], "relaxed_in": "r²SCAN+rVV10", "starting_structure": "a calculated one from the Alexandria database"}, "values": {"band_gap_eV": 0.0}, "ground_state": {"method": "r²SCAN+rVV10", "program": "dft", "energy_above_hull_meV_per_atom": 66, "band_gap_eV": 0.0, "band_gap_with_spin_orbit_eV": 0.0, "magnetic_order": "ferromagnetic", "kind_of_order_is_decided_in_this_method": false}, "notes_on_the_results": {"notes": ["Neither spin has a gap at the Fermi level in HSE06.", "HSE06's state is the lower of two that were found with the d or f orbitals filled differently, by 1 meV per atom.", "The remaining notes are on the crystal's structure and ground state.", "The magnetic order is undecided, since the lowest states are too close to rank with confidence."]}, "run_times": {"this_property": ["HSE06 single point with band energies, 2 runs (8 atoms, 108 k-points, bands at 15 k-points, spin-polarised): 8.0 to 20 min each on 16 vCPUs (AMD EPYC).", "PBEsol+U single point, 6 runs (8 atoms, 18 k-points, spin-polarised): 10 to 26 s each on 4 vCPUs (AMD EPYC), summing to 94 s.", "PBEsol+U search for the lowest filling of the orbitals (8 atoms, 18 k-points, spin-polarised, light settings): 3.6 min on 4 vCPUs (AMD EPYC).", "Together these used 7.8 vCPU-hours."]}}